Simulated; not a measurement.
{"formula": "Ba3Mg2Bi4", "space_group": "C2/m", "property": "magnetic ground state among collinear orders", "method": {"name": "r²SCAN+rVV10", "program": "dft", "known_error": "On insulators without a U in our tests, it told rightly whether a magnet has a net moment or is an antiferromagnet in 124 of 135, missed measured ordered moments by 0.4 μB on average, and gave an order to 9 of 22 that really have none. Its competing phases and elements may have used any of our builds. Put on one zero, their energies agreed within 0.13 meV per atom in nine of ten, but about one magnetic run in fifty ended in another state."}, "notes": ["The moments are spins alone, and a site's is that within a sphere whose radius is about 0.4 of its atom's shortest bond.", "A label such as Bi1 counts that element's sites, in the structure's order.", "The values with spin–orbit coupling rest on a further run, with no atom moved and the spins started along c. All the others leave it out.", "Without spin–orbit coupling, the gap in r²SCAN+rVV10 of a compound of Pb, Bi or Po can be far wider than the real one, as it is in PbTe and Bi₂Te₃.", "With spin–orbit coupling a gap in r²SCAN+rVV10 is usually too narrow, so it needn't be nearer the real one than the gap without."], "caution": "Some of these results are doubtful; see the notes after them.", "structure": {"cell": {"a": 14.536, "b": 4.835, "c": 10.344, "beta": 117.05}, "sites": [["Ba", "2a", 0, 0, 0], ["Ba", "4i", 0.38, 0, 0.3052], ["Mg", "4i", 0.3062, 0, 0.6411], ["Bi", "4i", 0.0929, 0, 0.3943], ["Bi", "4i", 0.3027, 0, 0.9279]], "relaxed_in": "r²SCAN+rVV10", "starting_structure": "a calculated one from the Alexandria database"}, "values": {"magnetic_order": "antiferromagnetic", "kind_of_order_is_decided_in_this_method": true, "net_moment_μB_per_formula_unit": 0.0, "site_moments_μB": {"Bi1": [0.03, -0.03], "Bi2": [0.23, -0.23]}, "with_spin_orbit": {"sizes_of_spin_moments_μB": {"Bi": {"from": 0.02, "to": 0.13}}}, "without_it_on_the_same_k_points": {"sizes_of_spin_moments_μB": {"Bi": {"from": 0.03, "to": 0.22}}}, "list_of_orders": [{"order": "the ground state's order (spins opposed in all of the Bi2–Bi2 pairs at 5.28 Å and none at 8.57 Å)", "energy_meV_per_magnetic_atom": -37}, {"order": "spins opposed in all of the Bi2–Bi2 pairs at 5.28 Å and all at 8.57 Å", "energy_meV_per_magnetic_atom": -27}, {"order": "spins opposed in none of the Bi2–Bi2 pairs at 5.28 Å and all at 8.57 Å", "energy_meV_per_magnetic_atom": -2.0}, {"order": "parallel spins", "energy_meV_per_magnetic_atom": 0}]}, "ground_state": {"method": "r²SCAN+rVV10", "program": "dft", "energy_above_hull_meV_per_atom": 68}, "notes_on_the_results": {"notes": ["By their coarse meshes of k-points, the list's energies can be several meV off.", "Another structure of this formula, one from OQMD in space group C2/m too but with its atoms arranged differently, lies 63 meV per atom below the crystal.", "Spins are parallel out to 4.83 Å, and opposed in all of the Bi2–Bi2 pairs at 5.23 Å and in all at 7.12 Å. The spins form alternating (101) layers, 3.1 Å apart.", "This is the lowest state found from 11 collinear starts. The list's distances and energies, per magnetic atom, are from rougher runs with fewer k-points, on the structure relaxed from parallel spins. With the two compared states relaxed and with the full k-points, this state lies 40 meV per magnetic atom below parallel spins. The list leaves out the state without moments, which lies at +8.2. The atoms that count as magnetic here are half of the Bi."]}}